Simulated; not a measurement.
{"formula": "Ti3Te", "space_group": "P2_1/m", "property": "magnetic ordering temperature, exchange couplings and magnons", "method": {"name": "r²SCAN linear response, with a classical Monte Carlo", "program": "The DFT code and UppASD 6.0.2"}, "notes": ["The spins are turned slightly, with all the electrons free to relax, and the energy is mapped on E = −Σ J e·e over pairs of unit vectors, so a positive J favours parallel spins.", "The Curie–Weiss temperature is much rougher than an ordering temperature, and can have the wrong sign where couplings compete.", "A coupling's neighbours are the number of such pairs that an atom of its first site has, on average.", "An element's sites are numbered as they come in the structure.", "The values leave out spin–orbit coupling."], "caution": "Some of these results are doubtful; see the notes after them.", "structure": {"cell": {"a": 6.202, "b": 3.605, "c": 7.113, "beta": 109.85}, "sites": [["Ti", "2e", 0.0632, 0.25, 0.3805], ["Ti", "2e", 0.2975, 0.25, 0.8815], ["Ti", "2e", 0.6024, 0.25, 0.3852], ["Te", "2e", 0.7411, 0.25, 0.825]], "relaxed_in": "r²SCAN", "starting_structure": "a calculated one from the Alexandria database"}, "values": {"neel_temperature_K": 66, "mean_field_temperature_K": 112, "curie_weiss_temperature_K": -157, "model_keeps_the_order": true, "magnon_bandwidth_meV": 185, "fastest_magnon_speed_km_per_s": 60, "slowest_magnon_speed_km_per_s": 27, "mean_spins_with_what_they_induce_μB": {"Ti1": 0.53, "Ti2": 0.56}, "chief_couplings": [{"pair": "Ti1–Ti1", "distance_Å": 2.77, "neighbours": 2, "spins": "opposed", "J_meV": -6.9}, {"pair": "Ti1–Ti1", "distance_Å": 3.6, "neighbours": 2, "spins": "parallel", "J_meV": -6.3}, {"pair": "Ti1–Ti2", "distance_Å": 2.98, "neighbours": 2, "spins": "parallel", "J_meV": 3.1}, {"pair": "Ti1–Ti2", "distance_Å": 3.36, "neighbours": 1, "spins": "opposed", "J_meV": -9.6}, {"pair": "Ti1–Ti2", "distance_Å": 4.93, "neighbours": 2, "spins": "opposed", "J_meV": -2.0}, {"pair": "Ti2–Ti2", "distance_Å": 3.09, "neighbours": 2, "spins": "opposed", "J_meV": -6.1}, {"pair": "Ti2–Ti2", "distance_Å": 3.6, "neighbours": 2, "spins": "parallel", "J_meV": -5.9}, {"pair": "Ti2–Ti2", "distance_Å": 8.62, "neighbours": 2, "spins": "opposed", "J_meV": -1.3}]}, "ground_state": {"method": "r²SCAN", "program": "dft", "energy_above_hull_meV_per_atom": 67, "magnetic_order": "antiferromagnetic"}, "notes_on_the_results": {"notes": ["The state that began with all its spins parallel has lost its moments, and lies 6.4 meV per spin above this order in r²SCAN, which is far less than parallel spins do in the model. So its spins don't follow the model, and none of these values can be relied on.", "In this calculation it is a metal. The moment on Ti3 (0.14 μB) counts as induced, and not as a spin. Induced moments are by Hirshfeld's partitioning. The spins of Ti1 are given the atoms' own moments, by Hirshfeld's partitioning, since the DFT code's figure for the moment that turns with each is much smaller, or of the other sign. The magnons depend on that choice, and are rough.", "All of one atom's couplings add up to: Ti1 +31.5, Ti2 +26.2 meV. In such a sum each counts as positive where it favours this order. The model fades them out between 12 and 24 Å, and each sum is of the faded ones, though the chief couplings are given whole. Couplings that aren't listed change these sums markedly. In the model, parallel spins lie 35 meV per spin above this order, with the structure held.", "In the model this order is stable against every small turn, so no spiral, canting or other order lies lower.", "Moments this small change their size as they turn, which the model leaves out, so the temperatures may be wrong by a factor of two or more. Couplings that oppose this order cancel 53% of those that favour it. The Monte Carlo's figure is sensitive to errors in that share.", "The magnons are from linear spin-wave theory without anisotropy. The higher magnons would be broadened by the electrons' spin flips. The model holds these small moments at a fixed size, so its magnons may be far off.", "The response is on a k-mesh of 588 points, with a smearing of 0.1 eV.", "A metal's distant couplings converge slowly. In our test on 142 metals of up to 16 atoms, by the force theorem, a k-mesh 1.5 times as fine, with the couplings faded out by 36 Å, changed the mean-field temperature by a median 1%. It changed those stiffnesses and magnon speeds that we would give as values by a median 3%, and one in ten by over 14%, and it reversed the order's stability against small turns in 9 of the metals.", "The remaining notes are on the crystal's structure and ground state.", "Another structure of this formula, one built by analogy with a form of Zr₃Te, in space group I-4, lies 43 meV per atom below the crystal.", "Only some starts reach its moments, and DFT often gives such a metal moments that the real one lacks, so this one's may not be real."]}, "run_times": {"this_property": ["r²SCAN single point (8 atoms, 100 k-points, spin-polarised, light settings): 22 s on 4 vCPUs (AMD EPYC).", "r²SCAN single point with exchange couplings (8 atoms, 588 k-points, spin-polarised): 19 min on 16 vCPUs (Intel Xeon).", "UppASD, classical Heisenberg Monte Carlo temperature scan with the model's ground state and spin waves (4 spins and 3,088 couplings per cell, supercells of some thousands of spins): 5.2 min on 4 vCPUs (AMD EPYC).", "Together these used 5.5 vCPU-hours."]}}